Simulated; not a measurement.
{"formula": "AuGeP", "space_group": "C2", "property": "band gap under pressure", "method": {"name": "r²SCAN, from cells of slightly less and more volume with the shape and atoms relaxed, at 0 K", "program": "dft", "known_error": "In our tests of r²SCAN on nine mostly stiff crystals without moments, the gap's dE/d ln V was on average 1.0 eV from the measured one and its dE/dP 7 meV per GPa, though a soft crystal's error per GPa can be many times that."}, "notes": ["The slopes leave out spin–orbit coupling, which can change them."], "caution": "Some of these results are doubtful; see the notes after them.", "structure": {"cell": {"a": 7.347, "b": 6.091, "c": 6.162, "beta": 119.51}, "sites": [["Au", "4c", 0.2456, 0, 0.2577], ["Ge", "4c", 0.1901, 0.381, 0.0845], ["P", "4c", 0.1723, 0.1295, 0.579]], "relaxed_in": "r²SCAN", "starting_structure": "a guess, made by putting other elements into another crystal's structure, and relaxing or resizing it with learned potentials"}, "values": {"gap_slope_with_pressure_meV_per_GPa": -2.6, "gap_slope_with_log_volume_eV": 0.2, "least_direct_gap_slope_with_log_volume_eV": null, "hydrostatic_bulk_modulus_GPa": 77.3}, "ground_state": {"method": "r²SCAN", "program": "dft", "energy_above_hull_meV_per_atom": 35, "band_gap_eV": 0.44, "band_gap_with_spin_orbit_eV": 0.39, "magnetic_order": "none"}, "notes_on_the_results": {"notes": ["With 2% less and more volume (steps of 0.02 in ln V), and the shape and atoms relaxed, the pressure changes by +1.60 and −1.49 GPa, which is a bulk modulus of 77.3 GPa. Each 1% of volume changes a by 0.66%, b by 0.09% and c by 0.15%, and the angles too.", "The r²SCAN gap changes by −3 meV when squeezed and by +5 meV when stretched, so dE/d ln V is 0.20 eV and dE/dP is −2.6 meV per GPa.", "The least direct gap changes by +13 meV when squeezed and by −44 meV when stretched. Those make no single slope. The squeezed side alone gives a dE/d ln V of −0.63 eV and the stretched side −2.22, and neither counts as a result.", "A slope of under 1 eV in the volume is within the method's error, so even its sign is unsure.", "The remaining notes are on the crystal's structure and ground state.", "The crystal lies 35 meV per atom above another structure of this formula, one from our own calculations in space group Cc.", "In r²SCAN, a gap as narrow as this crystal's is often half the real one, or less."]}, "run_times": {"this_property": ["r²SCAN relaxation in a fixed cell, 7 runs (6 atoms, 324 k-points): from 10 s (2 steps) to 17 s (5 steps) on 16 vCPUs (AMD EPYC), summing to 96 s.", "r²SCAN single point with band energies, 3 runs (6 atoms, 175 k-points, bands at 66 k-points): 18 s each on 4 vCPUs (AMD EPYC), summing to 54 s.", "Together these used 29 vCPU-minutes."]}}